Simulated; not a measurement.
{"formula": "GaSe", "space_group": "P6_3/mmc", "property": "Seebeck coefficient against doping and temperature", "of": {"carriers": "holes"}, "method": {"name": "Boltzmann equation at a constant relaxation time, on HSE06's bands with spin–orbit coupling", "program": "The DFT code and BoltzTraP2 26.3.1", "known_error": "In our only tests with gaps over 1 eV in r²SCAN, on three oxides and TiCoSb, whose gaps reach 2.2 eV, it fell short of all 14 measured coefficients, typically by a third. Our tests had bands that were fitted to HSE06's levels at fewer k-points. Our checks add no k-points between the lines that a note describes, so a value can occasionally be off by several times what they show, above all where many bands cross near an edge, as in a supercell."}, "notes": ["Each mass is that of one parabolic band with as many holes and the same conductivity or Seebeck coefficient.", "The values without an axis are for grains of all orientations side by side.", "While one sign of carrier conducts, the coefficient depends on how the relaxation time changes with energy, and not on its length. The second set of values has scattering in proportion to the density of states, which in doped crystals missed measurements by more, nearly always falling short, and sometimes had the wrong sign.", "The highest power factor is sought among the dopings of 10¹⁷ to 10²¹ per cm³ that give the coefficient the carriers' own sign, and leave the Fermi level within 0.5 eV of the gap.", "Doping only moves the Fermi level in the static crystal's bands, which is crude at 10²¹ per cm³. Phonon drag and polarons are left out, and whether the crystal can be so doped or so heated isn't calculated.", "The remaining notes are on the crystal's structure and ground state.", "The gap in r²SCAN+rVV10 is typically 20 to 30% too narrow, by our tests."], "structure": {"cell": {"a": 3.754, "c": 16.115}, "sites": [["Ga", "4f", "1/3", "2/3", 0.1745], ["Se", "4f", "1/3", "2/3", 0.6027]], "relaxed_in": "r²SCAN+rVV10", "starting_structure": "a measured one from the Crystallography Open Database"}, "values": {"net_doping_per_cm3": [1e+18, 1e+19, 1e+20, 1e+21], "seebeck_coefficient_microvolt_per_K": {"300 K": [431, 238, 84, 27], "600 K": [523, 327, 148, 42], "900 K": [577, 380, 193, 58]}, "seebeck_coefficient_with_scattering_by_density_of_states_microvolt_per_K": {"300 K": [382, 192, 51, null], "600 K": [471, 276, 104, null], "900 K": [525, 328, 145, 26]}, "seebeck_coefficient_by_axis_microvolt_per_K": {"a": {"300 K": [442, 250, 97, 26], "600 K": [543, 347, 167, 52], "900 K": [603, 406, 218, 76]}, "c": {"300 K": [429, 236, 81, 28], "600 K": [518, 322, 142, null], "900 K": [570, 373, 185, null]}}, "conductivity_over_relaxation_time_1e18_per_ohm_m_s": {"300 K": [0.076, 0.74, 6.5, 46], "600 K": [0.067, 0.67, 6.2, 46], "900 K": [0.062, 0.61, 5.8, 44]}, "conductivity_over_relaxation_time_by_axis_1e18_per_ohm_m_s": {"a": {"300 K": [0.02, 0.2, 2.0, 22], "600 K": [0.02, 0.2, 2.0, 22], "900 K": [0.02, 0.2, 2.1, 22]}, "c": {"300 K": [0.19, 1.8, 15, 95], "600 K": [0.16, 1.6, 14, 93], "900 K": [0.14, 1.4, 13, 88]}}, "undoped_seebeck_coefficient_microvolt_per_K": {"900 K": -133}, "undoped_seebeck_coefficient_with_scattering_by_density_of_states_microvolt_per_K": {"900 K": 308}, "undoped_seebeck_coefficient_by_axis_microvolt_per_K": {"a": {"900 K": -791}, "c": {"900 K": 505}}, "undoped_conductivity_over_relaxation_time_1e18_per_ohm_m_s": {"900 K": 8.5e-05}, "undoped_conductivity_over_relaxation_time_by_axis_1e18_per_ohm_m_s": {"a": {"900 K": 6.3e-05}, "c": {"900 K": 0.00013}}, "undoped_carriers_of_each_sign_per_cm3": {"900 K": 650000000000000.0}, "fermi_level_below_the_valence_band_top_eV": {"300 K": [-0.07, 0.0, 0.11, 0.48], "600 K": [-0.19, -0.07, 0.09, 0.47], "900 K": [-0.33, -0.15, 0.06, 0.46]}, "conductivity_mass_in_electron_masses": {"300 K": [0.37, 0.38, 0.43, 0.61], "600 K": [0.42, 0.42, 0.46, 0.62], "900 K": [0.46, 0.46, 0.49, 0.64]}, "seebeck_mass_in_electron_masses": {"300 K": [0.62, 0.62, 0.63, null], "600 K": [0.63, 0.63, 0.64, 0.7], "900 K": [0.64, 0.64, 0.65, 0.65]}, "highest_power_factor_over_relaxation_time_1e10_W_per_m_K2_s": {"300 K": 5.2, "600 K": 13, "900 K": 23}, "doping_at_that_power_factor_per_cm3": {"300 K": 3e+19, "600 K": 1e+20, "900 K": 2e+20}, "seebeck_coefficient_at_that_power_factor_microvolt_per_K": {"300 K": 146, "600 K": 143, "900 K": 148}, "gap_of_these_bands_eV": 1.86}, "ground_state": {"method": "r²SCAN+rVV10", "program": "dft", "energy_above_hull_meV_per_atom": 0, "magnetic_order": "none"}, "notes_on_the_results": {"notes": ["HSE06's levels were calculated at every k-point. A rough fit to them, from r²SCAN's bands, served only to choose the first of those k-points.", "The bands have a gap of 1.86 eV, against a gap of 1.47 eV in r²SCAN with spin–orbit coupling.", "The sums count the calculated bands' states within 1.2 eV of the band edges, with BoltzTraP2's limit on the Fermi function's argument (fd._FD_XMAX) set to 60. For the second set, our script finds the mean squared velocity at each energy in bins of 0.005 meV, on up to eight randomly shifted k-meshes.", "BoltzTraP2 interpolated the bands from 237 k-points that symmetry leaves distinct, and misses further points near the edges by about 1 meV. The crystal's lattice planes lie up to 16.1 Å apart, so each k-point near a band edge was put on a line of 12 across the zone, at right angles to those planes. As a check, the sums were repeated with lines of half as many, and with a Fourier series that is smoother from one line to the next, each time with other random shifts. That changes the given tables of Seebeck coefficients and conductivities by 5% or less, with a coefficient's size taken as at least 86 μV/K and at most 500. Any that it changes by over 5%, or doesn't give, is null, as is an axis's coefficient wherever its conductivity is. So is any mass or power factor that rests on one, or itself changes by over 10%, or whose best doping isn't settled.", "The undoped values hang on the gap, and the coefficient above all on the assumption that electrons and holes have the same relaxation time. At 900 K the two sets disagree even in its sign, so the bands alone don't settle it. At 900 K they hold only for a perfect crystal, since a real one's defects can outnumber so few carriers. At 300 and 600 K so few carriers cross the gap that they aren't given."]}, "run_times": {"this_property": ["r²SCAN single point, 2 runs (8 atoms): 7 s (72 k-points) and 7 s (300 k-points) on 4 vCPUs (AMD EPYC).", "r²SCAN single point with band energies, 2 runs (8 atoms, 72 k-points): 6 s (bands at 8 k-points) and 11 s (bands at 56 k-points) on 4 vCPUs (AMD EPYC).", "r²SCAN+SOC single point with band energies, 3 runs (8 atoms, 72 k-points): from 10 s (bands at 28 k-points) to 19 s (bands at 33 k-points) on 16 vCPUs (AMD EPYC), summing to 45 s.", "r²SCAN+SOC single point with band energies, 2 runs (8 atoms, 72 k-points): 18 s (bands at 12 k-points) and 21 s (bands at 5 k-points) on 4 vCPUs (AMD EPYC).", "Gaussian-process model of a hybrid's correction to the bands, 4 runs: 1 s each on 4 vCPUs (AMD EPYC), summing to 4 s.", "HSE06+SOC single point with band energies, 8 runs (8 atoms, 25 k-points, light settings): from 71 s (bands at 3 k-points) to 11 min (bands at 66 k-points) on 16 vCPUs, summing to 35 min.", "BoltzTraP2, band interpolation and Boltzmann transport, 3 runs (8 atoms, 7 bands): from 17 s (237 irreducible k-points) to 22 s (183 irreducible k-points) on 4 vCPUs (AMD EPYC), summing to 61 s.", "Together these used 9.6 vCPU-hours."]}}